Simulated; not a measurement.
{"material": "amorphous SiO₂/largely crystalline HfO₂ with an oxide layer of 75% Rb and 25% U", "family": "dipole layers between amorphous silica and largely crystalline hafnia", "design": {"dopant": "Rb", "codopant": "U", "share": 25}, "added_cations_1e14_per_cm2": {"Rb": 5.44, "U": 1.81}, "method": "Learned potentials made this structure. NEP89 quenched the two films, and PET-MAD relaxed them, and then, with every mass set to 25 u, melted the middle of the stack at 5000 K, held it at 3200 K for 4.5 ps, cooled it to 1400 K in 9 ps and then to 100 K, and relaxed it. r²SCAN at 500 eV (PAW, Γ point, dipole correction) then relaxed it for up to 12 steps, towards 0.12 eV/Å. Atoms tagged 0 stayed where the potentials put them, and those tagged 2 moved as one body. The undoped stacks' and crystalline oxides' values were calculated beforehand in the DFT code, with the same PAW files. A threshold shift is the vacuum step of a blank, which is the same stack with a layer of HfO₂, less this stack's.", "check_against_measurements": "This method missed its check: for six elements, differences between mean shifts were 0.32 V off, where 0.25 was allowed and predicting no change gives 0.44. That supports a large change's direction, and not its size. The other quantities are unchecked. No measured shift was compared for Rb. No measured shift was compared for U.", "limits": "There is no silicon channel, gate metal or fixed charge, and the layer was put at the interface by hand. The potentials have no explicit long-range electrostatics. PET-MAD's energies favour large dipoles more than r²SCAN's do, so it probably exaggerates differences between layers. The slab's free faces can set its gap. The melt's height is fixed by an assumed volume for each oxide, which the added thickness mostly repeats.", "note": "This is one small glass. Its step scatters from glass to glass by 0.6 to 1.2 V, depending on the layer, so only the mean of many is a prediction. A state's shares are as the DFT code divides it among the atoms, and another division would give other shares.", "zero_of_the_shifts": "The blank only adds HfO₂ to HfO₂, which should shift nothing, yet its vacuum step lies 0.26 ± 0.05 V from that of the stack with no layer, for an unknown cause. So the zero of these shifts is unsure by about that much, and those from the blank were mostly more negative than the measured ones.", "threshold_shift_of_all_cells_V": {"mean": -1.321, "standard_error": 0.109, "cells": 113, "mean_from_the_stack_with_no_layer": -1.048}, "r2SCAN": {"vacuum_step_hafnia_less_silica_eV": 0.069, "slab_gap_eV": 0.76, "highest_filled_state_shares": {"O": 0.94, "Si": 0.05, "Hf": 0.0, "Rb": 0.01, "U": 0.0}, "lowest_empty_state_shares": {"O": 0.09, "Si": 0.0, "Hf": 0.0, "Rb": 0.0, "U": 0.91}, "threshold_shift_V": -1.123, "largest_force_left_eV_per_angstrom": 0.103, "dopants": {"Rb": {"effective_coordination_number": 5.28, "oxygen_bond_angstrom": 2.942, "share_of_its_oxygens_on_Si": 0.67, "share_of_its_oxygens_on_Hf": 0.43}, "U": {"effective_coordination_number": 4.65, "oxygen_bond_angstrom": 2.035, "share_of_its_oxygens_on_Si": 0.2, "share_of_its_oxygens_on_Hf": 0.7}}, "Si_O_Si_bridges": 42, "oxygens_on_one_Si": 11, "O_O_bonds": 0}, "structure_from_the_learned_potentials": {"cell_angstrom": [10.5, 10.5, 30.0], "elements": "O Si O O O Si Si Si Si O O Si O O Si O O Si O O O Si O O O O O Si Si Si O O O O O Si O Si O Si O O O Si Si O O O Si Si O O Si O Si O O O O O O Si O O Si O O O O O O Si Hf O O Hf O Hf O Hf O O Hf O Hf O O O O O Hf Hf Hf O O Hf O O O Hf O Hf O Hf O O O O Hf Hf Hf Hf O Hf O O O Hf O O O O O Hf O Hf O O O O Hf O O O O Hf O O O O O Hf O O O Rb O O Rb O U O U O O O Rb O Rb Rb Rb", "tags": "00010110100001111010110111100011010001011100000110011110100001100101011122221121112222111111222122112222111122111222211221212211111221112122221111111111111111111", "positions_angstrom": [[9.705, 2.914, 5.45], [5.353, 4.503, 6.861], [2.316, 9.972, 5.975], [7.157, 2.726, 10.493], [0.91, 6.389, 7.79], [1.858, 5.883, 13.821], [4.628, 9.172, 17.177], [0.956, 6.766, 6.191], [4.34, 6.823, 11.944], [6.154, 0.969, 8.056], [7.594, 1.298, 5.888], [10.492, 2.656, 8.6], [0.578, 3.699, 7.505], [7.088, 7.403, 10.622], [5.682, 2.487, 11.162], [1.446, 7.026, 10.292], [2.463, 10.079, 10.267], [9.18, 1.547, 6.226], [5.84, 9.257, 9.181], [6.654, 5.392, 6.481], [7.789, 10.336, 14.61], [2.898, 9.593, 11.824], [1.204, 1.643, 8.978], [1.592, 8.732, 12.342], [8.091, 7.046, 13.203], [6.003, 2.088, 12.685], [0.655, 6.368, 12.777], [7.882, 5.614, 7.487], [3.874, 9.891, 6.511], [2.011, 6.292, 8.976], [4.109, 8.435, 11.778], [3.267, 6.263, 13.02], [5.508, 2.968, 6.344], [5.768, 6.302, 12.516], [10.183, 0.298, 5.877], [0.75, 9.684, 6.44], [4.953, 0.424, 5.808], [7.352, 6.482, 11.955], [9.308, 1.839, 7.825], [4.16, 4.767, 9.762], [10.437, 0.066, 10.471], [4.609, 3.696, 10.924], [0.666, 5.363, 5.368], [6.073, 1.426, 6.49], [3.725, 6.947, 6.674], [9.153, 5.271, 6.642], [5.13, 4.514, 8.482], [2.542, 4.754, 9.406], [0.717, 7.544, 11.673], [10.303, 4.247, 6.183], [4.221, 5.457, 6.216], [9.723, 3.37, 9.893], [1.158, 0.05, 9.414], [9.787, 8.18, 11.312], [8.176, 3.97, 10.126], [3.804, 10.355, 8.075], [8.26, 10.425, 11.852], [2.442, 7.147, 5.738], [4.506, 8.368, 6.436], [0.769, 9.697, 8.073], [0.193, 8.203, 5.974], [7.16, 8.286, 9.254], [7.663, 2.272, 15.278], [7.91, 7.113, 8.137], [4.909, 0.551, 9.025], [4.306, 6.196, 10.467], [7.689, 4.542, 8.708], [4.83, 1.288, 10.4], [3.37, 6.848, 8.27], [3.183, 0.282, 12.796], [8.0, 5.032, 11.34], [9.176, 9.6, 10.791], [0.959, 6.533, 24.193], [0.951, 2.531, 22.625], [0.959, 5.056, 22.81], [4.457, 1.279, 24.206], [1.277, 3.176, 18.871], [2.807, 10.179, 19.17], [2.709, 5.383, 24.626], [0.844, 2.158, 20.481], [7.624, 3.87, 18.854], [9.843, 1.741, 13.49], [6.207, 3.942, 23.099], [6.209, 0.131, 24.632], [0.956, 1.276, 24.205], [7.955, 10.31, 22.811], [7.794, 8.951, 19.003], [2.786, 3.674, 20.989], [6.136, 3.776, 21.011], [2.652, 1.146, 20.71], [5.98, 4.805, 19.348], [4.398, 2.216, 20.58], [7.958, 6.532, 24.196], [4.454, 7.78, 22.618], [0.957, 10.311, 22.804], [7.662, 0.672, 16.502], [2.706, 2.573, 24.58], [7.952, 2.533, 22.62], [3.136, 4.85, 17.017], [9.536, 10.168, 18.93], [6.21, 7.822, 24.573], [7.957, 1.281, 24.204], [4.458, 10.307, 22.817], [2.707, 3.941, 23.104], [0.963, 0.344, 18.973], [9.427, 10.481, 16.888], [6.345, 1.287, 20.796], [10.29, 8.264, 18.491], [6.207, 9.194, 23.101], [9.706, 9.197, 23.09], [6.265, 10.313, 19.449], [2.723, 6.721, 16.971], [9.517, 1.172, 20.337], [4.458, 6.527, 24.201], [2.701, 7.825, 24.571], [9.7, 2.577, 24.582], [7.953, 7.782, 22.611], [2.666, 4.601, 19.124], [2.422, 6.321, 20.613], [9.708, 5.388, 24.624], [4.457, 5.056, 22.81], [4.302, 6.103, 18.972], [9.708, 7.828, 24.561], [4.38, 7.546, 20.428], [4.454, 2.529, 22.62], [2.706, 9.193, 23.096], [1.236, 5.932, 18.314], [4.469, 3.493, 18.99], [1.799, 4.343, 14.123], [2.915, 8.968, 20.873], [8.032, 7.688, 20.558], [9.709, 0.133, 24.621], [6.208, 5.381, 24.624], [9.556, 6.403, 20.346], [6.032, 9.984, 16.891], [8.026, 2.586, 20.399], [2.703, 0.131, 24.624], [6.124, 8.965, 21.008], [7.957, 5.06, 22.808], [0.96, 7.782, 22.607], [6.204, 2.574, 24.575], [9.706, 3.944, 23.105], [9.728, 3.56, 21.006], [7.702, 1.056, 18.559], [4.529, 0.799, 19.1], [0.227, 3.695, 16.387], [1.755, 6.816, 15.198], [9.687, 8.998, 20.9], [5.795, 8.708, 14.042], [6.365, 6.504, 20.373], [8.022, 1.414, 13.361], [4.836, 8.815, 18.81], [0.821, 7.349, 19.889], [8.423, 9.317, 9.402], [4.412, 7.787, 16.386], [2.358, 8.154, 18.539], [1.54, 10.357, 15.014], [3.336, 10.12, 17.09], [1.665, 2.647, 11.956], [4.464, 3.72, 14.78], [9.404, 7.739, 15.328]]}, "structure_after_r2SCAN": {"cell_angstrom": [10.5, 10.5, 30.0], "elements": "O Si O O O Si Si Si Si O O Si O O Si O O Si O O O Si O O O O O Si Si Si O O O O O Si O Si O Si O O O Si Si O O O Si Si O O Si O Si O O O O O O Si O O Si O O O O O O Si Hf O O Hf O Hf O Hf O O Hf O Hf O O O O O Hf Hf Hf O O Hf O O O Hf O Hf O Hf O O O O Hf Hf Hf Hf O Hf O O O Hf O O O O O Hf O Hf O O O O Hf O O O O Hf O O O O O Hf O O O Rb O O Rb O U O U O O O Rb O Rb Rb Rb", "tags": "00010110100001111010110111100011010001011100000110011110100001100101011122221121112222111111222122112222111122111222211221212211111221112122221111111111111111111", "positions_angstrom": [[9.705, 2.914, 5.45], [5.353, 4.503, 6.861], [2.316, 9.972, 5.975], [7.199, 2.751, 10.536], [0.91, 6.389, 7.79], [1.889, 5.868, 13.711], [4.962, 9.446, 16.754], [0.956, 6.766, 6.191], [4.368, 6.805, 11.899], [6.154, 0.969, 8.056], [7.594, 1.298, 5.888], [10.492, 2.656, 8.6], [0.578, 3.699, 7.505], [7.131, 7.464, 10.617], [5.7, 2.491, 11.166], [1.448, 7.062, 10.261], [2.47, 10.098, 10.248], [9.18, 1.547, 6.226], [5.842, 9.297, 9.206], [6.654, 5.392, 6.481], [8.016, 10.583, 14.299], [2.888, 9.583, 11.799], [1.204, 1.643, 8.978], [1.555, 8.769, 12.304], [8.171, 7.094, 13.164], [6.062, 2.027, 12.669], [0.652, 6.37, 12.705], [7.882, 5.614, 7.487], [3.874, 9.891, 6.511], [2.011, 6.292, 8.976], [4.05, 8.399, 11.719], [3.249, 6.099, 12.797], [5.508, 2.968, 6.344], [5.807, 6.4, 12.511], [10.183, 0.298, 5.877], [0.75, 9.684, 6.44], [4.953, 0.424, 5.808], [7.38, 6.536, 11.951], [9.308, 1.839, 7.825], [4.194, 4.786, 9.772], [10.431, 0.082, 10.437], [4.651, 3.709, 10.931], [0.666, 5.363, 5.368], [6.073, 1.426, 6.49], [3.725, 6.947, 6.674], [9.153, 5.271, 6.642], [5.13, 4.514, 8.482], [2.567, 4.778, 9.451], [0.699, 7.567, 11.636], [10.303, 4.247, 6.183], [4.221, 5.457, 6.216], [9.73, 3.388, 9.89], [1.161, 0.055, 9.405], [9.776, 8.207, 11.245], [8.194, 4.009, 10.124], [3.804, 10.355, 8.075], [8.189, 10.472, 11.672], [2.442, 7.147, 5.738], [4.506, 8.368, 6.436], [0.769, 9.697, 8.073], [0.193, 8.203, 5.974], [7.163, 8.31, 9.23], [8.077, 2.509, 14.903], [7.91, 7.113, 8.137], [4.909, 0.551, 9.025], [4.453, 6.216, 10.405], [7.689, 4.542, 8.708], [4.848, 1.31, 10.388], [3.37, 6.848, 8.27], [3.251, 0.26, 12.761], [8.009, 5.074, 11.323], [9.168, 9.611, 10.695], [1.33, 6.762, 23.757], [1.322, 2.76, 22.189], [1.33, 5.285, 22.373], [4.828, 1.508, 23.769], [1.663, 3.371, 18.424], [3.168, 10.425, 18.77], [3.08, 5.611, 24.189], [1.218, 2.383, 20.067], [7.996, 4.102, 18.381], [10.043, 1.69, 13.03], [6.578, 4.171, 22.663], [6.58, 0.359, 24.196], [1.326, 1.504, 23.769], [8.326, 10.538, 22.375], [8.156, 9.162, 18.571], [3.156, 3.889, 20.551], [6.513, 4.003, 20.553], [3.022, 1.364, 20.292], [6.349, 5.026, 18.887], [4.777, 2.443, 20.158], [8.328, 6.76, 23.76], [4.825, 8.008, 22.182], [1.328, 10.54, 22.368], [8.016, 0.929, 16.177], [3.077, 2.801, 24.144], [8.323, 2.761, 22.184], [3.512, 5.057, 16.632], [9.896, 10.399, 18.577], [6.581, 8.051, 24.137], [8.327, 1.509, 23.768], [4.829, 10.536, 22.38], [3.078, 4.169, 22.668], [1.314, 0.569, 18.552], [9.737, 10.659, 16.502], [6.709, 1.498, 20.387], [10.675, 8.503, 18.074], [6.578, 9.423, 22.665], [10.077, 9.425, 22.654], [6.619, 10.528, 19.043], [3.118, 6.923, 16.588], [9.889, 1.398, 19.965], [4.829, 6.756, 23.764], [3.072, 8.054, 24.134], [10.07, 2.805, 24.145], [8.324, 8.011, 22.174], [3.028, 4.809, 18.709], [2.802, 6.547, 20.192], [10.079, 5.616, 24.187], [4.827, 5.284, 22.374], [4.663, 6.341, 18.529], [10.078, 8.056, 24.124], [4.762, 7.763, 20.006], [4.825, 2.757, 22.184], [3.077, 9.422, 22.66], [1.601, 6.152, 17.929], [4.84, 3.702, 18.547], [1.709, 4.361, 14.114], [3.273, 9.177, 20.427], [8.395, 7.89, 20.134], [10.079, 0.361, 24.185], [6.578, 5.609, 24.188], [9.938, 6.642, 19.878], [6.373, 10.266, 16.528], [8.394, 2.815, 19.985], [3.074, 0.359, 24.188], [6.484, 9.168, 20.565], [8.328, 5.288, 22.372], [1.33, 8.01, 22.171], [6.575, 2.802, 24.138], [10.076, 4.173, 22.668], [10.095, 3.795, 20.544], [8.086, 1.299, 18.199], [4.9, 1.033, 18.687], [-0.006, 4.203, 16.443], [1.947, 6.958, 14.953], [10.033, 9.23, 20.456], [5.956, 9.129, 13.53], [6.74, 6.716, 19.913], [8.211, 1.613, 13.023], [5.167, 9.053, 18.375], [1.216, 7.595, 19.472], [8.441, 9.328, 9.293], [4.719, 8.093, 15.921], [2.714, 8.409, 18.081], [1.565, 10.174, 14.938], [3.702, 10.446, 16.668], [1.888, 2.73, 11.904], [3.958, 2.776, 15.343], [9.37, 7.828, 15.346]]}, "run_times": ["melt and quench of 2 cells with the learned potential PET-MAD, 64 runs (161 atoms): 2,244 to 7,553 s each on 4 vCPUs (AMD EPYC, Intel Xeon).", "r²SCAN relaxation, 122 runs (161 atoms): 326 to 2,683 s each on 16 vCPUs (AMD EPYC, Intel Xeon).", "HSE06 single point, 2 runs (161 atoms): 611 to 837 s each on 16 vCPUs (AMD EPYC)."]}